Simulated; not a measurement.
{"formula": "Na2IrH5", "space_group": "Pnma", "property": "Mössbauer parameters", "of": {"nucleus": "193Ir"}, "method": {"name": "r²SCAN", "program": "dft", "known_error": "These runs use's own PAW data, which differ from the ground state's."}, "notes": ["Spin–orbit coupling is left out, which can move the gradients at and beside Ir. In our tests it moved some heavy elements' by next to nothing, and Bi's in Bi₂Se₃ by over half.", "The remaining notes are on the crystal's structure and ground state.", "The gap in r²SCAN is typically 20 to 30% too narrow, by our tests.", "With spin–orbit coupling a gap in r²SCAN is usually too narrow, so it needn't be nearer the real one than the gap without."], "values": {"sites": {"Ir": {"isomer_shift_mm_per_s": 0.06, "quadrupole_splitting_mm_per_s": -4.54, "Vzz_1e21_V_per_m2": -29.4, "asymmetry": 0.06, "Vzz_axis": "towards a neighbouring H"}}}, "structure": {"cell": {"a": 6.53, "b": 4.958, "c": 10.05}, "sites": [["Na", "4c", 0.0187, 0.25, 0.2105], ["Na", "4c", 0.3338, 0.25, 0.9182], ["Ir", "4c", 0.3329, 0.25, 0.5599], ["H", "4a", 0, 0, 0], ["H", "4c", 0.2006, 0.25, 0.4141], ["H", "4c", 0.4601, 0.25, 0.7009], ["H", "8d", 0.1806, 0.0245, 0.6193]], "relaxed_in": "r²SCAN", "starting_structure": "a calculated one from the Alexandria database"}, "ground_state": {"method": "r²SCAN", "program": "dft", "energy_above_hull_meV_per_atom": 15, "magnetic_order": "none"}, "notes_on_the_results": {"notes": ["The parameters are for atoms at rest. Velocities are for the γ ray of 73 keV. The splitting has the sign of eQVzz, for the ground level's tabulated quadrupole moment Q of +751 mb (Stone, IAEA, INDC(NDS)-0833, 2021).", "By Löwdin's projections in the DFT code, Ir's d orbitals hold 8.17 electrons, and dxy + dx²−y² − (dxz + dyz)/2 − dz² is −0.04, with z along the axis of Vzz. These counts move charge from anions to cations, so they compare only between sites with like neighbours, and to about 0.03 electron. A positive imbalance makes Vzz more positive, but uneven p orbitals, which aren't counted, often outweigh it.", "The isomer shift is against Ir metal, from the density at the nucleus by a straight line that is fitted to the measured shifts of 7 sites. So few sites make the known error itself unsure, and five of them are complex ions, which we calculated in salts of our own choice."]}, "run_times": {"this_property": ["r²SCAN single point with electric field gradients (32 atoms, 120 k-points): 43 s on 4 vCPUs (Intel Xeon).", "r²SCAN single point (32 atoms, 120 k-points): 9 s on 16 vCPUs (Intel Xeon).", "Together these used 5.3 vCPU-minutes."]}}